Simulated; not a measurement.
{"formula": "LiCaAlF6", "space_group": "P-31c", "property": "the elastic constants, and the bulk, shear and Young's moduli", "method": {"name": "small strains, starting from the crystal as relaxed in PBE", "program": "our DFT code", "run_in": "PBE", "as_run": ["Our DFT code strained the relaxed crystal, in PBE."], "in_general": "The cell is strained slightly along each independent direction, its atoms are relaxed, and the elastic constants are read from the stresses, in the ground state's own method and magnetic order. The moduli are Hill's means for a dense polycrystal at 0 K. They say how a perfect crystal gives at first, and nothing of when it yields or breaks. Our DFT code, VASP or ABINIT gives the forces and stresses, and our own scripts fit the constants to them. Outside our DFT code they also relax the atoms, and they correct VASP's stress for its cutoff."}, "notes": ["Our DFT code strained the relaxed crystal, in PBE."], "structure": {"cell": {"a": 5.077, "c": 9.756}, "sites": [["Li", "2c", "1/3", "2/3", 0.25], ["Ca", "2b", 0, 0, 0], ["Al", "2d", "2/3", "1/3", 0.25], ["F", "12i", 0.0308, 0.3756, 0.6433]], "relaxed_in": "PBE", "starting_structure": "a measured one from the Crystallography Open Database"}, "values": {"bulk_modulus_in_GPa": 66, "shear_modulus_in_GPa": 35, "Young's_modulus_in_GPa": 90}, "notes_on_the_results": {"notes": ["Elastic constants in GPa (atoms relaxed under strains of about 1%, x along a and y in the plane of a and b): C₁₁ = 111, C₁₂ = 39.9, C₁₃ = 46.7, C₃₃ = 102, C₄₄ = 45.6, C₁₅ = 15.6.", "A polycrystal, by Hill's mean: bulk modulus 65.5 GPa, shear modulus 35.3 GPa, Young's modulus 89.8 GPa, Poisson's ratio 0.27."]}, "run_times": {"this_calculation": ["Our DFT code, PBE relaxation in a fixed cell for the elastic constants, 4 runs (18 atoms, 108 k-points): from 6 s to 18 s (both of those: 5 steps) on 16 vCPUs, summing to 39 s.", "Our DFT code, PBE relaxation in a fixed cell for the elastic constants (18 atoms, 108 k-points, 1 step): 11 s on 4 vCPUs (Intel Xeon).", "Together these used 11 vCPU-minutes."]}}